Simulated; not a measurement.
{"series": "Loss of F from WF5Z as a radical, in the gas", "what_changes": "the ligand Z, which stays", "about": "These values are gathered from the members' own records, and the series may have further members that aren't given here. A pair of members is compared in the methods that have both. The methods disagree on it if two put it in opposite orders, each by more than any stated margin, and it's otherwise too close to tell if one is within that margin. Signs are counted likewise. A percentage is null where the mean size is within the margin. Agreement between methods doesn't show that they're right.", "quantities": [{"quantity": "the reaction's enthalpy at 298 K, in kJ/mol", "methods_and_checks": ["Single points, in Gaussian bases, on PBE0-D3(BJ) structures, with shared vibrational and spin–orbit terms. CCSD(T) is in a triple-zeta basis, with MP2's correction to quadruple zeta. A member may never have been made. The check that follows covers only the members that are marked as within it. On 30 measured transition metals' bond enthalpies (nearly all to F, Cl or methyl, and none of them to Zr or Hf), ωB97M-V is off by a mean of 18 kJ/mol (4.8%), and passes the marks that were set beforehand."], "members": [{"member": "WF6 (Z = F)", "note": "It's within the check. ωB97M-V is 6% from this reaction's measured enthalpy, which is 508 kJ/mol by the data of Hildenbrand, J. Chem. Phys. 62, 3074 (1975), abstract; McBride, Zehe and Gordon, NASA/TP-2002-211556, Table B1; Standard Thermodynamic Properties of Chemical Substances, CRC Handbook (2000). Either may be at fault.", "ωB97M-V": 477.9, "PBE0-D3(BJ)": 481.4, "r²SCAN-D4": 525.3, "ωB97M(2)": 490.4, "CCSD(T)": 492.6}, {"member": "WF5Cl (Z = Cl)", "note": "It's within the check.", "ωB97M-V": 437.1, "PBE0-D3(BJ)": 442.9, "r²SCAN-D4": 486.6, "ωB97M(2)": 450.4, "CCSD(T)": 449.8}, {"member": "WF5(OH) (Z = OH, hydroxo)", "note": "It's within the check.", "ωB97M-V": 452.0, "PBE0-D3(BJ)": 454.6, "r²SCAN-D4": 494.9, "ωB97M(2)": 461.1, "CCSD(T)": 463.0}], "agreement": {"margin": 4.0, "all methods": {"on_each_member's_sign": {"agree": 3, "disagree": 0}, "on_each_pair's_order": {"agree": 3, "disagree": 0}}, "PBE0-D3(BJ) against ωB97M-V": {"on_each_member's_sign": {"agree": 3, "disagree": 0}, "on_each_pair's_order": {"agree": 3, "disagree": 0}, "mean_difference": 3.97, "mean_absolute_difference_as_percent_of_the_mean_size": 0.9, "mean_absolute_difference_in_changes_between_members_as_percent_of_their_mean_size": 7.8}, "r²SCAN-D4 against ωB97M-V": {"on_each_member's_sign": {"agree": 3, "disagree": 0}, "on_each_pair's_order": {"agree": 3, "disagree": 0}, "mean_difference": 46.6, "mean_absolute_difference_as_percent_of_the_mean_size": 10.2, "mean_absolute_difference_in_changes_between_members_as_percent_of_their_mean_size": 16.2}, "ωB97M(2) against ωB97M-V": {"on_each_member's_sign": {"agree": 3, "disagree": 0}, "on_each_pair's_order": {"agree": 3, "disagree": 0}, "mean_difference": 11.6, "mean_absolute_difference_as_percent_of_the_mean_size": 2.6, "mean_absolute_difference_in_changes_between_members_as_percent_of_their_mean_size": 10.3}, "CCSD(T) against ωB97M-V": {"on_each_member's_sign": {"agree": 3, "disagree": 0}, "on_each_pair's_order": {"agree": 3, "disagree": 0}, "mean_difference": 12.8, "mean_absolute_difference_as_percent_of_the_mean_size": 2.8, "mean_absolute_difference_in_changes_between_members_as_percent_of_their_mean_size": 9.1}}}, {"quantity": "the length of the bond that breaks, in Å", "methods_and_checks": ["Relaxed in PBE0-D3(BJ), in the DFT code. On 33 measured gas-phase bond lengths, PBE0-D3(BJ) is off by a mean of 0.009 Å (0.5%), and passes the marks that were set beforehand."], "members": [{"member": "WF6 (Z = F)", "PBE0-D3(BJ)": 1.831}, {"member": "WF5Cl (Z = Cl)", "PBE0-D3(BJ)": 1.839}, {"member": "WF5(OH) (Z = OH, hydroxo)", "PBE0-D3(BJ)": 1.85}]}]}